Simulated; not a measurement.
{"formula": "KHF2", "space_group": "I4/mcm", "property": "self-trapping of a carrier as a small polaron", "of": {"carrier": "electron"}, "method": {"name": "r²SCAN supercell at one k-point, searched from several distortions in PBEsol, with the carrier's self-interaction avoided by taking its energy from an orbital of the distorted, neutral cell and its forces from a run with a twentieth of it", "program": "VASP 6.6.1, with our DFT code for the permittivities", "known_error": "In 34 cases in oxides and halides, of which only three were free holes, it agreed with measurement on whether a carrier traps itself."}, "notes": ["A starting distortion around a single atom was calculated for K, and for no other element.", "The remaining notes are on the crystal's structure and ground state.", "The gap of a halide in r²SCAN is typically 25 to 35% too narrow, by our tests."], "structure": {"cell": {"a": 5.615, "c": 6.731}, "sites": [["K", "4a", 0, 0, 0.25], ["H", "4d", 0, 0.5, 0], ["F", "8h", 0.1434, 0.6434, 0]], "relaxed_in": "r²SCAN", "starting_structure": "a measured one from the Crystallography Open Database"}, "values": {"trapping_energy_eV": 0.0}, "ground_state": {"method": "r²SCAN", "program": "our DFT code", "energy_above_hull_meV_per_atom": 0, "magnetic_order": "none"}, "notes_on_the_results": {"notes": ["The supercell has 64 atoms, and its images lie 10.4 Å apart. In that cell, at one mean-value k-point, away from Γ, VASP relaxed two starting distortions with PBEsol, in which none bound the electron, and then the likeliest of them with r²SCAN. In r²SCAN, at that k-point, the undistorted cell's lowest empty orbital is 77% on K and 20% on F, counting only what lies within spheres about the atoms, which would miss much of it if it is s-like.", "No self-trapped electron was found. From the likeliest starting structure it spread too far to count as localised in both functionals, even when the forces that it exerts on the atoms were artificially increased. So the trapping energy is given as 0. A large polaron, wider than the cell, isn't ruled out."]}, "run_times": {"this_property": ["Our DFT code, r²SCAN single point (8 atoms, 5×5×5 k-mesh): 5 s on 4 vCPUs (AMD EPYC).", "Our DFT code, r²SCAN DFPT Γ-point phonons, permittivity and Born charges with their ground state (8 atoms, 5×5×5 k-mesh, further k-points of its own for the field's response): 14 s on 16 vCPUs (AMD EPYC)."]}}